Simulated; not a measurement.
{"formula": "Zn2In", "space_group": "Fd-3m", "property": "relaxed structure and formation energy", "method": {"name": "r²SCAN", "program": "dft", "known_error": "On alloys and other crystals with few anions or none in our tests, it missed measured formation enthalpies by 0.05 eV per atom and volumes by 1.5% on average. Its competing phases and elements may have used any of our builds. Put on one zero, their energies agreed within 0.13 meV per atom in nine of ten, but about one magnetic run in fifty ended in another state."}, "notes": ["A learned potential took the relaxation's first steps, and DFT finished it. No distortion of lower symmetry was looked for, except any that an order of spins or orbitals brings, so the crystal may be unstable against one.", "The hull is built from a list of measured and predicted phases of these elements, in the same method. Most of those were relaxed by a learned potential and then loosely by DFT, which in a few left the potential's cell as it was.", "The states at the Fermi level are averaged over about 0.1 eV.", "The formation energy is relative to hcp Zn and tetragonal In."], "values": {"formation_energy_eV_per_atom": 0.099, "energy_above_hull_meV_per_atom": 104, "cohesive_energy_eV_per_atom": 1.68, "band_gap_eV": 0.0, "states_at_fermi_level_per_eV_per_atom": 0.34, "unenhanced_sommerfeld_coefficient_mJ_per_K2_per_mol_of_atoms": 0.8, "density_g_per_cm3": 7.53, "volume_Å3_per_atom": 18.06, "magnetic_order": "none", "dimensions_of_bonding": 3, "is_polar": false, "nearest_neighbours_Å": {"Zn–Zn": 2.68, "Zn–In": 3.14}, "neighbours": {"Zn": "6 Zn at 2.68 Å and 6 In at 3.14 Å [icosahedron]", "In": "12 Zn at 3.14 Å and 4 In at 3.28 Å"}, "lowest_mixture_of_other_formulas": [{"formula": "ZnIn2", "space_group": "Fm-3m", "share_of_atoms": 0.5, "formation_energy_eV_per_atom": -0.011, "structure_is_from": "Alexandria"}, {"formula": "Zn", "share_of_atoms": 0.5}], "energy_above_that_mixture_meV_per_atom": 104}, "structure": {"origin_choice": 2, "cell": {"a": 7.568}, "sites": [["Zn", "16c", 0, 0, 0], ["In", "8b", 0.375, 0.375, 0.375]], "relaxed_in": "r²SCAN", "before_relaxation": {"source": "a calculated one from the Open Quantum Materials Database", "space_group": "Fd-3m", "origin_choice": 2, "cell": {"a": 7.672}, "sites": [["Zn", "16c", 0, 0, 0], ["In", "8b", 0.375, 0.375, 0.375]]}}, "notes_on_the_results": {"notes": ["Another structure of this formula, one from Alexandria in space group P6_3/mmc, lies 22 meV per atom below the crystal. That structure has a formation energy of 0.077 eV per atom and 18.2 Å³ per atom, and is listed with 12 atoms in its primitive cell. On its own mesh of k-points, that structure's gap is zero in r²SCAN.", "No lower state came from starting with parallel or opposed spins."]}, "run_times": {"relaxation_and_ground_state": ["The learned potential PET-MAD, first guess at the structure, which DFT may not use (6 atoms): 8 s on 4 vCPUs (AMD EPYC).", "r²SCAN single point, 11 runs: from 6 s (6 atoms, 7×7×7 k-mesh, light settings) to 27 s (12 atoms, 256 k-points, spin-polarised, light settings) on 4 vCPUs (Intel Xeon), summing to 1.9 min.", "r²SCAN single point (12 atoms, 216 k-points, spin-polarised, light settings): 6 s on 16 vCPUs (Intel Xeon).", "r²SCAN relaxation (6 atoms, 7×7×7 k-mesh, 4 steps): 10 s on 4 vCPUs (Intel Xeon).", "r²SCAN single point with band energies (6 atoms, 432 k-points, bands at 72 k-points): 11 s on 4 vCPUs (Intel Xeon).", "Together these used 11 vCPU-minutes."]}}